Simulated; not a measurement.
{"formula": "C14H15NO5", "space_group": "P1", "property": "orbital make-up of the electronic states", "method": {"name": "r²SCAN+rVV10, with Löwdin's projections of the states", "program": "our DFT code", "known_error": "In our tests on 61 crystals, our DFT code and VASP agreed within 0.05 eV on a centre and 1 point on a share nine times in ten, but another choice of orbitals often changes a share by 10 to 60% of itself, and typically moves a centre by 0.1 eV, or by 0.3 for an early metal's d and 0.7 for a metal's p."}, "notes": ["Our DFT code projects the states on free atoms' orbitals, made orthogonal by Löwdin's method, and our own script averages over energy, so counts and shares are approximate.", "A shell's centre is the mean energy of the middle 80% of its filled states, over all its element's atoms, and its marks are the means around their 10% and 90% points. Its count includes its share of the bonds, so a formally empty shell has one too.", "Energies are from the valence-band top, and states are counted down to −12 eV. A shell may have gaps between its marks, so its centre is a mean and needn't be a level. Weight in a distant band can pull a mark far out, and the centre too.", "The shares of the highest filled and the lowest empty state are means over any states that are degenerate with them. Those within 0.3 eV can differ, since a flatter band nearby can outweigh that state.", "The rest of the states lies in shells that aren't named, such as most elements' outer s, or in no orbital, as between the atoms.", "The remaining notes are on the crystal's structure and ground state.", "In a crystal of molecules, the gap in r²SCAN+rVV10 was typically 35 to 45% narrower than by G₀W₀ in our tests."], "caution": "Some of these results are doubtful; see the notes after them.", "values": {"filled_shells": {"C 2p": {"electrons_per_atom": 2.7, "centre_eV": -5.29, "lower_mark_eV": -9.4, "upper_mark_eV": -1.5}, "H 1s": {"electrons_per_atom": 0.6, "centre_eV": -5.82, "lower_mark_eV": -10.3, "upper_mark_eV": -3.5}, "O 2p": {"electrons_per_atom": 4.6, "centre_eV": -4.01, "lower_mark_eV": -8.3, "upper_mark_eV": -1.2}, "N 2p": {"electrons_per_atom": 3.5, "centre_eV": -7.61, "lower_mark_eV": -10.3, "upper_mark_eV": -3.8}}, "shares_within_0.3_eV_of_the_valence_band_top_percent": {"C 2p": 73, "O 2p": 25, "the rest": 1}, "shares_within_0.3_eV_of_the_conduction_band_bottom_percent": {"C 2p": 77, "O 2p": 16, "H 1s": 4, "the rest": 3}, "shares_of_the_highest_filled_state_percent": {"C 2p": 74, "O 2p": 23, "N 2p": 1, "H 1s": 1, "the rest": 1}, "shares_of_the_lowest_empty_state_percent": {"C 2p": 77, "O 2p": 15, "H 1s": 4, "the rest": 3}}, "structure": {"cell": {"a": 5.208, "b": 5.815, "c": 10.279, "alpha": 88, "beta": 76.31, "gamma": 80.93}, "sites": [["C", "1a", 0, 0, 0], ["C", "1a", 0.0086, 0.8407, 0.8957], ["C", "1a", 0.2326, 0.7085, 0.2673], ["C", "1a", 0.247, 0.5404, 0.1702], ["C", "1a", 0.3853, 0.0603, 0.344], ["C", "1a", 0.4163, 0.8661, 0.2474], ["C", "1a", 0.4448, 0.5284, 0.054], ["C", "1a", 0.4644, 0.1697, 0.5626], ["C", "1a", 0.5679, 0.3973, 0.5119], ["C", "1a", 0.5938, 0.071, 0.675], ["C", "1a", 0.617, 0.8457, 0.1296], ["C", "1a", 0.6347, 0.6805, 0.0302], ["C", "1a", 0.8363, 0.6836, 0.9083], ["C", "1a", 0.8546, 0.5194, 0.7973], ["H", "1a", 0.0064, 0.5558, 0.7093], ["H", "1a", 0.1007, 0.4226, 0.1854], ["H", "1a", 0.1647, 0.8472, 0.8056], ["H", "1a", 0.1751, 0.1135, 0.3924], ["H", "1a", 0.2468, 0.2031, 0.5969], ["H", "1a", 0.4497, 0.3991, 0.9799], ["H", "1a", 0.4659, 0.2096, 0.2931], ["H", "1a", 0.4895, 0.8307, 0.4948], ["H", "1a", 0.5137, 0.1769, 0.765], ["H", "1a", 0.5541, 0.8942, 0.6988], ["H", "1a", 0.6625, 0.531, 0.77], ["H", "1a", 0.7325, 0.9714, 0.4124], ["H", "1a", 0.8105, 0.0652, 0.6451], ["H", "1a", 0.907, 0.3403, 0.8293], ["H", "1a", 0.9362, 0.5897, 0.3919], ["O", "1a", 0.0402, 0.7263, 0.3812], ["O", "1a", 0.1511, 0.1399, 0.9985], ["O", "1a", 0.441, 0.5804, 0.5702], ["O", "1a", 0.7795, 0.3769, 0.4203], ["O", "1a", 0.7948, 0.9981, 0.1145], ["N", "1a", 0.5295, 0.9944, 0.453]], "relaxed_in": "r²SCAN+rVV10", "starting_structure": "a measured one from the Crystallography Open Database"}, "ground_state": {"method": "r²SCAN+rVV10", "program": "our DFT code", "energy_above_hull_meV_per_atom": 164, "magnetic_order": "none"}, "notes_on_the_results": {"notes": ["What a shell has below the lowest energy that is counted, as in the 2s bands of N, O and F, is left out, so its count can be short. That limit may run through a band here, so the marks and centres of H 1s and N 2p may depend on it."]}, "run_times": {"this_property": ["Our DFT code, r²SCAN+rVV10 single point with density of states (35 atoms, 75 k-points, 660-point k-mesh for the density of states): 97 s on 16 vCPUs (AMD EPYC)."]}}